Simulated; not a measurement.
{"formula": "C14H12CoN4", "space_group": "C2/c", "property": "relaxed structure and formation energy", "method": {"name": "r²SCAN+rVV10", "program": "dft", "known_error": "On molecular and organic crystals with hydrogen in our tests, none with a Hubbard U, it put 14 formation energies 0.1 eV per atom below their measured enthalpies, and made volumes 5% too small, on average. Its competing phases and elements may have used one too. Put on one zero, their energies agreed within 0.13 meV per atom in nine of ten, but about one magnetic run in fifty ended in another state."}, "notes": ["The hull is built from a list of measured and predicted phases of these elements, in the same method. Most of those were relaxed by a learned potential and then loosely by DFT, which in a few left the potential's cell as it was.", "In our tests the cohesive energies of 22 transition metals missed by 0.4 eV per atom on average, and a compound carries its elements' errors in proportion.", "The formation energy leaves out zero-point energy, which matters with so much hydrogen.", "An organic compound can lie far above the hull and still keep, since its bonds change only over high barriers.", "The groups are judged by their atoms' distances, and leave out bonds to metals.", "A label such as C1 counts that element's sites, in the structure's order.", "The formation energy is relative to ferromagnetic fcc Co (lower in r²SCAN+rVV10 than its usual form), graphite, N₂ molecules and H₂ molecules.", "Our list of phases has no other structure of this formula, so none was compared.", "Without a U, the gap in r²SCAN+rVV10 of a compound with moments on an open d shell can be several times too narrow.", "r²SCAN+rVV10 can choose the wrong magnetic order, or give one to a crystal that really has none."], "caution": "Some of these results are doubtful; see the notes after them.", "structure": {"cell": {"a": 24.757, "b": 7.511, "c": 7.214, "beta": 89.92}, "sites": [["Co", "4e", 0, 0.0314, 0.25], ["C", "8f", 0.0979, 0.2229, 0.1268], ["C", "8f", 0.1037, 0.1341, 0.8384], ["C", "8f", 0.1348, 0.2083, 0.9803], ["C", "8f", 0.1981, 0.3306, 0.647], ["C", "8f", 0.1933, 0.2338, 0.9851], ["C", "8f", 0.2237, 0.2877, 0.8298], ["C", "8f", 0.2207, 0.1968, 0.1505], ["N", "8f", 0.0495, 0.1566, 0.0779], ["N", "8f", 0.0535, 0.1002, 0.8982], ["H", "8f", 0.1042, 0.2727, 0.2657], ["H", "8f", 0.1154, 0.0988, 0.6993], ["H", "8f", 0.1604, 0.4048, 0.664], ["H", "8f", 0.1884, 0.2086, 0.5708], ["H", "8f", 0.1974, 0.1493, 0.2683], ["H", "8f", 0.2253, 0.4089, 0.5606]], "relaxed_in": "r²SCAN+rVV10", "before_relaxation": {"source": "a measured one from the Crystallography Open Database", "space_group": "C2/c", "cell": {"a": 24.64, "b": 8.696, "c": 7.129, "beta": 90.08}, "sites": [["Co", "4e", 0, 0.0352, 0.25], ["C", "8f", 0.095, 0.203, 0.107], ["C", "8f", 0.1108, 0.117, 0.822], ["C", "8f", 0.1342, 0.183, 0.975], ["C", "8f", 0.1873, 0.363, 0.685], ["C", "8f", 0.1928, 0.226, 0.995], ["C", "8f", 0.2193, 0.303, 0.848], ["C", "8f", 0.2245, 0.175, 0.145], ["N", "8f", 0.0475, 0.149, 0.036], ["N", "8f", 0.0572, 0.096, 0.86], ["H", "8f", 0.1007, 0.2535, 0.2454], ["H", "8f", 0.1313, 0.0864, 0.6921], ["H", "8f", 0.1575, 0.4459, 0.7346], ["H", "8f", 0.1666, 0.268, 0.6158], ["H", "8f", 0.2047, 0.1159, 0.2609], ["H", "8f", 0.2146, 0.4187, 0.586]]}}, "values": {"formation_energy_eV_per_atom": 0.022, "energy_above_hull_meV_per_atom": 210, "cohesive_energy_eV_per_atom": 5.14, "band_gap_eV": 2.01, "gap_is_direct": false, "least_direct_gap_eV": 2.04, "density_g_per_cm3": 1.46, "volume_Å3_per_atom": 10.82, "magnetic_order": "antiferromagnetic", "kind_of_order_is_decided_in_this_method": true, "net_moment_μB_per_formula_unit": 0.0, "covalent_groups_of_non_metals_per_formula_unit": {"C14H12N4": 1}, "dimensions_of_bonding": 3, "is_polar": false, "nearest_neighbours_Å": {"C–H": 1.08, "C–N": 1.34, "C–C": 1.39, "Co–N": 1.97}, "neighbours": {"Co": "4 N (2 at 1.97 and 2 at 1.98 Å) [CoN₄ tetrahedron, angles 99 to 123°]", "C1 and C2": "1 H at 1.08 Å, 1 N at 1.34 Å and 1 C at 1.40 Å (N–C–C 111°)", "C3, C5 and C6": "3 C at 1.39 to 1.50 Å", "C4": "3 H (2 at 1.09 and 1 at 1.10 Å) and 1 C at 1.50 Å", "C7": "1 H at 1.09 Å and 2 C at 1.39 and 1.40 Å (C–C–C 123°)", "N1 and N2": "1 C at 1.34 Å, 1 N at 1.37 Å (C–N–N 108°) and 1 Co at 1.97 to 1.98 Å", "H1, H2, H3, H4, H5 and H6": "1 C at 1.08 to 1.10 Å"}, "shortest_distances_of_other_pairs_Å": {"Co–Co": 3.64}, "lowest_mixture_of_other_formulas": [{"formula": "NH3", "space_group": "P2_13", "share_of_atoms": 0.516, "formation_energy_eV_per_atom": -0.365, "structure_is_from": "the Materials Project"}, {"formula": "C", "share_of_atoms": 0.452}, {"formula": "Co", "share_of_atoms": 0.032}], "energy_above_that_mixture_meV_per_atom": 210}, "measured": ["The calculation began from the structure of COD 4131075 (Taylor et al., Journal of the American Chemical Society, 2016, doi:10.1021/jacs.6b09155)."], "notes_on_the_results": {"notes": ["DFT reaches this structure both by itself and after a learned potential has taken the relaxation's first steps. No distortion of lower symmetry was looked for, except any that an order of spins or orbitals brings, so the crystal may be unstable against one.", "The crystal's relaxation moved far from the starting structure.", "Its volume ends 12% smaller and its cell's b ends 14% shorter than in the measured structure from which it began, which is beyond the usual error.", "The band gap is indirect, from the zone-boundary point k = (0, 0, 0.5) to Γ. The least direct gap lies at the zone-boundary point k = (0, 0, 0.5). Here k is in the reciprocal axes of the conventional cell."]}, "run_times": {"relaxation_and_ground_state": ["The learned potential PET-OMat, first guess at the structure, which DFT may not use (62 atoms): 62 s on 4 vCPUs (AMD EPYC).", "r²SCAN+rVV10 single point, 25 runs: from 8 s (62 atoms, 15 k-points, light settings) to 71 s (124 atoms, 30 k-points, spin-polarised, light settings) on 16 vCPUs (AMD EPYC), summing to 11 min.", "r²SCAN+rVV10 relaxation, 6 runs (62 atoms, spin-polarised): from 14 s (12 k-points, 2 steps) to 2.6 min (8 k-points, 28 steps) on 16 vCPUs (AMD EPYC), summing to 5.4 min.", "r²SCAN+rVV10 single point with band energies, 3 runs (62 atoms, 60 k-points, spin-polarised): from 73 s (bands at 20 k-points) to 1.7 min (bands at 48 k-points) on 16 vCPUs (AMD EPYC), summing to 4.2 min.", "Together these used 5.5 vCPU-hours."]}}